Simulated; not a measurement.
{"formula": "LiC3O3N3H3Cl", "space_group": "R3m", "property": "dielectric response", "method": {"name": "r²SCAN perturbation theory for the field, and r²SCAN+rVV10 finite displacements for the vibrations, at 0 K", "program": "dft"}, "notes": ["Harmonic stretches of bonds to H lie several per cent above the real ones.", "Any group that turns in the real crystal, and would add to the static permittivity, is held here in one orientation.", "The indices and the reflectance, at normal incidence, hold well below the gap and above the vibrations, and the polarisability is by Clausius and Mossotti's relation. A single permittivity is a mean over directions, and the single index and the reflectance follow from the mean electronic permittivity. The principal indices are listed lowest first, and the birefringence is their spread.", "Tensors have x along a and y in the plane of a and b, and a Born tensor is that of the atom at its site's listed position, with a row for each direction of the field.", "The listed frequencies are harmonic, at Γ and transverse, with each degenerate set given once. Stability away from Γ wasn't calculated.", "The static permittivity is for a cell that keeps its shape, so it leaves out any part from a piezoelectric strain.", "The remaining notes are on the crystal's structure and ground state.", "The gap in r²SCAN+rVV10 is typically 20 to 30% too narrow, by our tests."], "caution": "Some of these results are doubtful; see the notes after them.", "structure": {"cell": {"a": 7.701, "c": 9.199}, "sites": [["Li", "3a", 0, 0, 0], ["C", "9b", 0.105, 0.895, 0.6066], ["O", "9b", 0.1966, 0.8034, 0.606], ["N", "9b", 0.2333, 0.7667, 0.2733], ["H", "9b", 0.1559, 0.8441, 0.2709], ["Cl", "3a", 0, 0, 0.2577]], "relaxed_in": "r²SCAN+rVV10", "starting_structure": "a measured one from the Crystallography Open Database"}, "values": {"static_permittivity": 4.27, "electronic_permittivity": 2.57, "ionic_permittivity": 1.69, "refractive_index": 1.6, "principal_refractive_indices": [1.413, 1.691, 1.691], "birefringence": 0.278, "reflectance_below_the_gap": 0.054, "electronic_polarisability_Å3_per_formula_unit": 12.9, "static_permittivity_tensor": [[4.98, 0, 0], [0, 4.98, 0], [0, 0, 2.84]], "electronic_permittivity_tensor": [[2.86, 0, 0], [0, 2.86, 0], [0, 0, 2.0]], "born_charges_e": [{"site": "Li", "mean": 1.29, "tensor": [[1.38, 0, 0], [0, 1.38, 0], [0, 0, 1.1]]}, {"site": "C", "mean": 2.0, "tensor": [[2.87, -0.26, 0.01], [-0.26, 2.56, -0.01], [0.07, -0.04, 0.58]]}, {"site": "O", "mean": -1.35, "tensor": [[-2.15, 0.74, -0.04], [0.74, -1.3, 0.02], [-0.06, 0.04, -0.61]]}, {"site": "N", "mean": -1.32, "tensor": [[-1.65, -0.28, 0.06], [-0.28, -1.97, -0.04], [-0.01, 0.01, -0.34]]}, {"site": "H", "mean": 0.64, "tensor": [[1.18, -0.63, 0], [-0.63, 0.45, 0], [0.03, -0.02, 0.3]]}, {"site": "Cl", "mean": -1.19, "tensor": [[-1.34, 0, 0], [0, -1.34, 0], [0, 0, -0.88]]}], "infrared_active_frequencies_cm-1": [117, 146, 172, 199, 213, 360, 369, 418, 563, 723, 740, 759, 836, 839, 1009, 1079, 1428, 1500, 1730, 1779, 3103, 3200], "permittivity_that_each_adds": [0.0, 0.02, 0.46, 0.01, 0.02, 0.19, 0.42, 0.0, 0.21, 0.0, 0.0, 0.02, 0.04, 0.0, 0.0, 0.01, 0.07, 0.03, 0.12, 0.0, 0.08, 0.0], "other_optical_frequencies_cm-1": [31, 641, 1251, 1431], "highest_polar_longitudinal_frequency_cm-1": 3200}, "ground_state": {"method": "r²SCAN+rVV10", "program": "dft", "energy_above_hull_meV_per_atom": 0, "magnetic_order": "none"}, "notes_on_the_results": {"notes": ["Of the 1.69 that the ions add to the mean permittivity, 0.46 comes from the vibration at 172 cm⁻¹ (kinetic energy 75% Cl and 13% O), 0.42 from that at 369 cm⁻¹ (52% O and 45% Li) and 0.21 from that at 563 cm⁻¹ (31% O, 30% N and 28% C). The polar vibrations' mean frequency, weighted by what each adds and taken over inverse squares, is 278 cm⁻¹.", "The lowest optical vibration's kinetic energy is 69% O, 15% N and 14% C, and the highest one's 92% H.", "The lowest vibration at Γ, at 31 cm⁻¹, is too near zero to tell whether the crystal would distort.", "The stiffness against its softest strain is too small, or too uncertain, to tell whether the structure is mechanically stable."], "on_the_method": {"known_error": "In our tests against measurements, in r²SCAN, electronic permittivities of main-group and closed-shell compounds were typically 4% too high (65 crystals), and static ones under 20 were 4% off (85, mostly measured at room temperature), but no tested crystal was molecular or hydrogen-bonded."}}, "run_times": {"this_property": ["r²SCAN+rVV10 finite-difference Γ-point phonons with their ground state (14 atoms, 54 k-points): 33 s on 16 vCPUs (AMD EPYC).", "r²SCAN DFPT permittivity and Born charges with their ground state (14 atoms, 54 k-points, further k-points of its own for the field's response): 9 s on 16 vCPUs (AMD EPYC).", "Together these used 11 vCPU-minutes."]}}